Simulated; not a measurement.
{"formula": "BaMgAs2", "space_group": "Fmm2", "property": "optical response and colour of a metal", "method": {"name": "r²SCAN+rVV10", "program": "dft", "known_error": "In our tests on 21 metals, its reflectance near 633 nm missed the measured one by 4 percentage points in the median, but by 19 to 28 in copper, TiN and AuAl₂, and in an earlier test by 38 in VN."}, "notes": ["The spectrum is that of independent particles, without local fields or spin–orbit coupling. The free electrons' damping isn't calculated, but taken as 0.1 eV. The transitions between bands are smeared by 0.1 eV, and their lifetimes, which would smooth peaks and dips, are left out.", "A reflectance is a flat surface's at normal incidence, and the colour is that of its mirror reflection in daylight. They and ε are means over polarisations. The film is free-standing and has that mean ε, and the sunlight is AM1.5G. The sphere is far smaller than the wavelength, and a value for a range is a mean over photon energy. The dip is the lowest clear local minimum from 390 to 750 nm, and its place is only rough."], "caution": "Some of these results are doubtful; see the notes after them.", "structure": {"cell": {"a": 6.14, "b": 23.545, "c": 5.978}, "sites": [["Ba", "8c", 0, 0.1093, 0], ["Mg", "8b", 0.25, 0.25, 0.2486], ["As", "8c", 0, 0.1831, 0.4985], ["As", "8d", 0.2015, 0, 0.2871]], "relaxed_in": "r²SCAN+rVV10", "starting_structure": "a calculated one from the Alexandria database"}, "values": {"unscreened_plasma_energy_of_free_electrons_eV": null, "polarisation_of_plasmon_and_onset": "none, as they are those of the mean ε", "lowest_plasmon_eV": null, "interband_onset_eV": null, "reflectance_percent": {"450 nm": 32, "550 nm": 27, "633 nm": 30, "650 nm": 31}, "permittivity_at_633_nm": {"ε1": 7.4, "ε2": 2.9}, "dip_in_reflectance": {"wavelength_nm": 550, "reflectance_percent": 27}, "interband_ε2": {"0.5 eV": 10, "0.75 eV": 8.7, "1 eV": 7.9, "1.25 eV": 7.3, "1.5 eV": 7.0, "2 eV": 2.9, "3 eV": 7.3, "5 eV": 11}, "colour_CIELAB": {"L*": 60, "a*": 4, "b*": -6, "C*": 7}, "sunlight_absorbed_by_an_opaque_piece_percent": 67, "daylight_through_a_10_nm_film_percent": 64, "width_of_hyperbolic_range_eV": 0.0, "absorption_of_a_small_sphere_in_water_um2_per_um3": {"400 to 700 nm": 7.8, "700 to 1350 nm": 3.7}, "mean_interband_ε2_from_800_to_2500_nm": 8.1}, "ground_state": {"method": "r²SCAN+rVV10", "program": "dft", "energy_above_hull_meV_per_atom": 43, "magnetic_order": "none"}, "notes_on_the_results": {"notes": ["In this method it is a semimetal, whose few free carriers depend on how the Fermi level is smeared. Their plasma energy comes out about 0.9 eV (0.4 along a, 0.0 along b and 1.5 along c), which is too rough to count as a value, and the plasmon gets none either.", "Up to 8 eV, the mean ε₂ of the transitions between bands has a local peak of 15 at 4.1 eV. It is already over 1 at 0.3 eV, the lowest energy that is looked at, so no onset is given.", "Between 0.5 and 5 eV, a small sphere of it in water absorbs with its most prominent peak at 1.88 eV, where its cross-section for each volume is 11 μm² per μm³ and ε is −1.0 + 5.6i for the polarisation that absorbs most. By 5 eV that cross-section has risen further, to 44. The sphere's plasmon needs ε₁ near −3.5 and a small ε₂.", "From 4.55 eV to 5.69 eV, ε₁ is negative for one polarisation and positive for another, and that is the widest of several such stretches. But to count as hyperbolic it has to be larger in size than ε₂ in both, and no such range is 0.05 eV wide. Within that stretch it comes nearest at 4.87 eV, where ε is −3.1 + 13i along a, 2.7 + 11i along b and 0.36 + 13i along c.", "The remaining notes are on the crystal's structure and ground state.", "The ground state's bands, in r²SCAN+rVV10, touch or overlap only slightly, and that functional can close a real gap."]}, "run_times": {"this_property": ["r²SCAN+rVV10 single point with independent-particle optics (8 atoms, 144 k-points, 70 empty bands): 32 min on 4 vCPUs (AMD EPYC)."]}}